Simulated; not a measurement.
{"formula": "Ba3Sc2F12", "space_group": "P4/mbm", "property": "band gap under pressure", "method": {"name": "r²SCAN, from cells of slightly less and more volume with the shape and atoms relaxed, at 0 K", "program": "dft", "known_error": "In our tests of r²SCAN on nine mostly stiff crystals without moments, the gap's dE/d ln V was on average 1.0 eV from the measured one and its dE/dP 7 meV per GPa, though a soft crystal's error per GPa can be many times that."}, "notes": ["The remaining notes are on the crystal's structure and ground state.", "The gap of a halide in r²SCAN is typically 25 to 35% too narrow, by our tests."], "caution": "Some of these results are doubtful; see the notes after them.", "structure": {"cell": {"a": 9.49, "c": 5.575}, "sites": [["Ba", "2a", 0, 0, 0], ["Ba", "4h", 0.1792, 0.6792, 0.5], ["Sc", "4g", 0.3681, 0.8681, 0], ["F", "4f", 0, 0.5, 0.2177], ["F", "4g", 0.2124, 0.7124, 0], ["F", "16l", 0.0567, 0.2298, 0.2527]], "relaxed_in": "r²SCAN", "starting_structure": "a calculated one from the Materials Cloud three-dimensional crystals database, as copied in the data set Massive Atomic Diversity"}, "values": {"gap_slope_with_pressure_meV_per_GPa": 12.2, "gap_slope_with_log_volume_eV": -0.82, "least_direct_gap_slope_with_log_volume_eV": -0.82, "hydrostatic_bulk_modulus_GPa": 67.3}, "ground_state": {"method": "r²SCAN", "program": "dft", "energy_above_hull_meV_per_atom": 0, "band_gap_eV": 6.85, "magnetic_order": "none"}, "notes_on_the_results": {"notes": ["With 2% less and more volume (steps of 0.02 in ln V), and the shape and atoms relaxed, the pressure changes by +1.42 and −1.27 GPa, which is a bulk modulus of 67.3 GPa. Each 1% of volume changes a by 0.35% and c by 0.30%.", "The r²SCAN gap changes by +17 meV when squeezed and by −16 meV when stretched, so dE/d ln V is −0.82 eV and dE/dP is 12.2 meV per GPa.", "The gap stays direct, so the least direct gap has nearly the same slope.", "A slope of under 1 eV in the volume is within the method's error, so even its sign is unsure."]}, "run_times": {"this_property": ["r²SCAN relaxation in a fixed cell, 5 runs (34 atoms, 72 k-points): from 9 s (1 step) to 27 s (4 steps) on 16 vCPUs (AMD EPYC), summing to 96 s.", "r²SCAN single point with band energies, 3 runs (34 atoms): from 15 s (16 k-points, bands at 40 k-points) to 16 s (16 k-points, bands at 43 k-points) on 16 vCPUs (AMD EPYC), summing to 47 s.", "Together these used 38 vCPU-minutes."]}}